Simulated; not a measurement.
{"formula": "Ag3ZnGa", "space_group": "C2/m", "property": "optical response and colour of a metal", "method": {"name": "r²SCAN", "program": "dft", "known_error": "In our tests on 21 metals, its reflectance near 633 nm missed the measured one by 4 percentage points in the median, but by 19 to 28 in copper, TiN and AuAl₂, and in an earlier test by 38 in VN."}, "notes": ["The spectrum is that of independent particles, without local fields or spin–orbit coupling. The free electrons' damping isn't calculated, but taken as 0.1 eV. The transitions between bands are smeared by 0.1 eV, and their lifetimes, which would smooth peaks and dips, are left out.", "A reflectance is a flat surface's at normal incidence, and the colour is that of its mirror reflection in daylight. They and ε are means over polarisations. The film is free-standing and has that mean ε, and the sunlight is AM1.5G. The sphere is far smaller than the wavelength, and a value for a range is a mean over photon energy. The dip is the lowest clear local minimum from 390 to 750 nm, and its place is only rough.", "r²SCAN puts the filled d bands of Ag too high, so any transitions from them begin too low, in a true metal by some tenths of an eV.", "The lowest plasmon is taken as the first energy at which ε₁ rises through zero with an ε₂ under 2, or under 5 if that zero is sharp. The strongest peak of energy loss can lie far higher. Over 8 eV ε₁ often grazes zero, so the plasmon can be many eV wide, and another zero could have counted. Its energy hasn't been tested against measurement."], "caution": "The crystal's structure or ground state is in some doubt; see the notes after the results.", "values": {"unscreened_plasma_energy_of_free_electrons_eV": 6.06, "least_unscreened_plasma_energy_over_polarisations_eV": 5.72, "polarisation_of_plasmon_and_onset": "in the direction in which the crystal conducts best", "lowest_plasmon_eV": 8.83, "interband_onset_eV": null, "reflectance_percent": {"450 nm": 69, "550 nm": 73, "633 nm": 71, "650 nm": 70}, "permittivity_at_633_nm": {"ε1": -16, "ε2": 23}, "dip_in_reflectance": {"wavelength_nm": 700, "reflectance_percent": 68}, "interband_ε2": {"0.5 eV": 66, "0.75 eV": 56, "1 eV": 50, "1.25 eV": 32, "1.5 eV": 22, "2 eV": 21, "3 eV": 7.6, "5 eV": 3.7}, "plasmonic_quality_−ε1/ε2_at_633_nm": 0.69, "colour_CIELAB": {"L*": 88, "a*": -1, "b*": 3, "C*": 3}, "sunlight_absorbed_by_an_opaque_piece_percent": 26, "daylight_through_a_10_nm_film_percent": 23, "width_of_hyperbolic_range_eV": 0.0, "absorption_of_a_small_sphere_in_water_um2_per_um3": {"400 to 700 nm": 15, "700 to 1350 nm": 3.8}, "mean_interband_ε2_from_800_to_2500_nm": 44}, "structure": {"cell": {"a": 8.186, "b": 5.175, "c": 9.201, "beta": 116.5}, "sites": [["Ag", "4i", 0.0659, 0, 0.2798], ["Ag", "4i", 0.2838, 0, 0.7226], ["Ag", "4i", 0.3321, 0, 0.1625], ["Zn", "4g", 0, 0.2494, 0], ["Ga", "4h", 0, 0.2647, 0.5]], "relaxed_in": "r²SCAN", "starting_structure": "a calculated one from the Alexandria database"}, "ground_state": {"method": "r²SCAN", "program": "dft", "energy_above_hull_meV_per_atom": 85, "magnetic_order": "none"}, "notes_on_the_results": {"notes": ["The free electrons' plasma energy is 6.06 eV (6.7 along b, 5.7 at 52° from a and 5.7 at 25° from c). The plasmon is given for light polarised in the direction in which the crystal conducts best. With the transitions between bands, the lowest plasmon lies at 8.83 eV, where that polarisation's ε₁ rises through zero and ε₂, with the free electrons' part, is 1.9.", "For light polarised in the direction in which the crystal conducts best, the ε₂ of the transitions between bands is already over 1 at 0.3 eV, the lowest energy that is looked at, so no onset is given. A clear window, in which it stays under 1 just above the plasmon, is looked for only where the plasmon lies under 5 eV.", "At 633 nm, by axis, ε is −21 + 17i along b, −20 + 28i nearly perpendicular to the ab plane and −6.0 + 23i at 3° from a. Depending on the polarisation, the reflectance runs from 61 to 78%, a contrast of 17 points.", "The absorption of a small sphere of it in water has no strong, clear peak between 0.5 and 5 eV, but rises to 132 μm² per μm³ by 5 eV. The sphere's plasmon needs ε₁ near −3.5 and a small ε₂.", "The remaining notes are on the crystal's structure and ground state.", "The crystal's relaxation moved far from the starting structure.", "The crystal's structure is within 0.1 Å of space group Fmmm."]}, "run_times": {"this_property": ["r²SCAN single point with independent-particle optics (10 atoms, 360 k-points, 180-point k-mesh for the optics, 136 bands, k·p interpolation between the k-points): 59 s on 16 vCPUs (Intel Xeon)."]}}